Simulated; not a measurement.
{"material": "amorphous SiO₂/largely crystalline HfO₂ with an oxide layer of 50% Ga and 50% Sn, at 3.6×10¹⁴ cations/cm²", "family": "thinner and thicker dipole layers between amorphous silica and largely crystalline hafnia", "design": {"dopant": "Sn", "codopant": "Ga", "share": 50, "cations": 4}, "added_cations_1e14_per_cm2": {"Ga": 1.81, "Sn": 1.81}, "method": "Learned potentials made this structure. NEP89 quenched the two films, and PET-MAD relaxed them, and then, with every mass set to 25 u, melted the middle of the stack at 5000 K, held it at 3200 K for 4.5 ps, cooled it to 1400 K in 9 ps and then to 100 K, and relaxed it. r²SCAN at 500 eV (PAW, Γ point, dipole correction) then relaxed it for up to 12 steps, towards 0.12 eV/Å. Atoms tagged 0 stayed where the potentials put them, and those tagged 2 moved as one body. The undoped stacks' and crystalline oxides' values were calculated beforehand in the DFT code, with the same PAW files. A threshold shift is the vacuum step of a blank, which is the same stack with a layer of HfO₂, less this stack's. The blank's layer has as many cations as this one. What HSE06 adds to the blank is taken from a blank with eight. No cell was tested for whether bonds still join the silica to the hafnia.", "check_against_measurements": "At this dose the method failed its check. With La, Al and Y, mean shifts from the blank were 0.165 V off, where predicting no shift gives 0.166, though the three came out in the measured order. From the stack with no layer, which wasn't the check's zero, they were 0.05 V off. The measured values were interpolated or scaled from other doses, and the other elements and quantities are unchecked at this one. No measured shift was compared for Ga. No measured shift was compared for Sn.", "limits": "There is no silicon channel, gate metal or fixed charge, and the layer was put at the interface by hand. The potentials have no explicit long-range electrostatics. PET-MAD's energies favour large dipoles more than r²SCAN's do, so it probably exaggerates differences between layers. The slab's free faces can set its gap. The melt's height is fixed by an assumed volume for each oxide, which the added thickness mostly repeats.", "note": "This is one small glass. Its step scatters from glass to glass by 0.6 to 1.2 V, depending on the layer, so only the mean of many is a prediction. A state's shares are as the DFT code divides it among the atoms, and another division would give other shares.", "zero_of_the_shifts": "The blank only adds HfO₂ to HfO₂, which should shift nothing, yet its vacuum step lies 0.21 ± 0.05 V from that of the stack with no layer, for an unknown cause. So the zero of these shifts is unsure by about that much, and those from the blank were mostly more negative than the measured ones.", "threshold_shift_of_all_cells_V": {"mean": 0.028, "standard_error": 0.079, "cells": 119, "mean_from_the_stack_with_no_layer": 0.277}, "r2SCAN": {"vacuum_step_hafnia_less_silica_eV": -1.881, "slab_gap_eV": 3.652, "highest_filled_state_shares": {"Si": 0.02, "O": 0.95, "Hf": 0.0, "Sn": 0.01, "Ga": 0.02}, "lowest_empty_state_shares": {"Si": 0.05, "O": 0.57, "Hf": 0.15, "Sn": 0.21, "Ga": 0.02}, "threshold_shift_V": 0.35, "largest_force_left_eV_per_angstrom": 0.111, "dopants": {"Ga": {"effective_coordination_number": 3.9, "oxygen_bond_angstrom": 1.845, "share_of_its_oxygens_on_Si": 0.38, "share_of_its_oxygens_on_Hf": 0.5}, "Sn": {"effective_coordination_number": 4.15, "oxygen_bond_angstrom": 1.951, "share_of_its_oxygens_on_Si": 0.67, "share_of_its_oxygens_on_Hf": 0.33}}, "Si_O_Si_bridges": 41, "oxygens_on_one_Si": 14, "O_O_bonds": 0}, "structure_from_the_learned_potentials": {"cell_angstrom": [10.5, 10.5, 27.0], "elements": "Si O O Si O O O O O O O O O O Si O O O O Si O Si O Si O O O Si O O Si O Si Si O O O O O Si O O Si Si Si Si Si O O O O O O Si Si O O O Si Si Si Si O O O O O O Si Si O O O O Hf O O Hf Hf O O Hf O O O O O Hf Hf O O Hf Hf O O Hf O O O O O Hf O O O Hf Hf Hf O O Hf O O O Hf O O O O O O O O Hf O Hf Hf Hf Hf O O O O O O O O Hf Hf Hf Hf O O O O Sn Sn O O Ga Ga O O O O", "tags": "10011111001101001000000010101101100110010001010000011001001111001111100122122122222111111222112121112121222112121222112211221121211122121222111111111111111", "positions_angstrom": [[4.83, 5.522, 9.544], [6.033, 1.217, 6.046], [3.886, 8.082, 8.362], [1.692, 5.221, 10.342], [1.906, 3.843, 11.156], [0.509, 9.451, 11.959], [10.126, 0.473, 9.302], [5.518, 4.435, 10.583], [4.447, 2.524, 7.773], [1.002, 2.716, 5.01], [4.955, 7.894, 15.176], [6.651, 2.866, 12.353], [8.086, 0.843, 7.732], [1.093, 8.32, 9.309], [3.244, 1.565, 8.302], [6.092, 9.52, 7.578], [9.074, 5.399, 14.639], [9.304, 9.105, 7.781], [6.905, 5.936, 5.775], [1.547, 9.244, 5.613], [5.449, 5.414, 8.025], [9.769, 4.477, 8.242], [0.288, 3.91, 7.142], [2.596, 6.413, 5.736], [6.654, 0.46, 12.588], [10.462, 9.365, 5.334], [7.806, 1.465, 10.309], [6.982, 0.121, 6.748], [5.306, 1.137, 16.789], [3.176, 5.456, 9.58], [2.14, 1.703, 5.624], [7.629, 5.22, 12.272], [5.2, 8.216, 11.035], [4.805, 9.402, 8.549], [7.857, 9.764, 5.68], [9.114, 3.089, 8.84], [0.403, 0.24, 14.315], [8.753, 5.523, 7.552], [1.642, 5.239, 5.138], [2.398, 2.321, 11.296], [5.622, 3.816, 5.874], [9.032, 7.354, 5.717], [8.516, 5.862, 5.988], [7.651, 1.559, 11.899], [4.952, 2.414, 6.222], [0.058, 1.571, 13.317], [9.152, 8.893, 6.146], [4.192, 6.049, 5.717], [2.104, 0.169, 5.072], [2.278, 7.878, 5.031], [9.487, 4.816, 5.127], [2.636, 1.788, 9.775], [5.409, 6.89, 10.153], [5.515, 5.344, 6.389], [2.284, 7.912, 8.114], [5.34, 9.506, 10.054], [2.138, 6.531, 7.291], [2.01, 1.713, 7.26], [8.84, 1.473, 9.023], [10.085, 9.28, 9.217], [8.294, 6.152, 13.449], [6.202, 4.483, 12.066], [3.814, 0.082, 8.14], [1.738, 9.137, 7.217], [0.338, 5.113, 9.38], [9.121, 1.403, 12.544], [3.732, 8.288, 11.652], [3.81, 2.04, 12.01], [1.652, 9.85, 14.995], [0.465, 4.179, 5.552], [3.65, 2.209, 5.275], [6.328, 8.27, 12.153], [7.283, 10.032, 21.924], [2.035, 3.021, 21.942], [7.588, 8.184, 17.83], [2.035, 10.025, 21.929], [4.478, 6.518, 21.99], [1.754, 8.344, 17.839], [5.907, 3.021, 20.45], [9.722, 3.025, 21.988], [7.282, 3.028, 21.918], [0.662, 10.026, 20.458], [9.724, 6.528, 21.981], [9.016, 7.943, 16.293], [9.344, 7.127, 12.767], [8.097, 1.363, 16.018], [8.703, 6.364, 18.058], [2.151, 4.665, 17.675], [7.325, 4.903, 17.907], [2.035, 6.528, 21.94], [4.478, 3.016, 21.985], [0.664, 3.027, 20.467], [9.82, 5.94, 16.352], [8.987, 4.085, 16.954], [10.048, 4.776, 20.172], [4.76, 9.684, 16.37], [2.071, 8.273, 19.978], [1.048, 10.077, 18.437], [6.886, 9.346, 16.086], [10.343, 2.787, 14.334], [7.319, 8.275, 19.973], [9.249, 9.943, 15.843], [10.046, 8.277, 20.166], [3.162, 2.796, 17.496], [2.074, 4.778, 19.985], [8.577, 8.276, 21.555], [3.327, 1.268, 21.563], [7.099, 0.949, 17.766], [1.023, 4.981, 16.158], [7.321, 4.783, 19.969], [4.9, 3.162, 16.574], [4.478, 10.018, 21.988], [6.202, 6.601, 18.266], [9.724, 10.026, 21.981], [8.574, 1.276, 21.552], [7.318, 1.276, 19.966], [0.033, 1.221, 16.664], [3.585, 8.484, 17.437], [10.046, 1.279, 20.168], [4.791, 1.269, 20.166], [4.726, 2.82, 14.697], [5.999, 9.788, 18.336], [4.796, 4.772, 20.175], [3.327, 8.268, 21.564], [6.349, 3.014, 18.223], [5.214, 5.942, 14.996], [8.574, 4.776, 21.555], [1.663, 1.385, 17.743], [5.908, 10.022, 20.455], [0.861, 3.136, 18.362], [3.834, 5.081, 16.468], [8.611, 10.006, 17.883], [2.071, 1.28, 19.978], [4.795, 8.27, 20.172], [2.359, 8.85, 13.976], [7.284, 6.527, 21.934], [8.524, 9.463, 13.893], [0.665, 6.526, 20.463], [5.913, 6.522, 20.46], [3.33, 4.769, 21.568], [6.551, 8.937, 13.975], [1.498, 6.359, 11.47], [1.074, 6.497, 18.232], [2.663, 0.197, 16.001], [6.342, 4.707, 16.125], [5.085, 1.498, 13.344], [1.889, 8.148, 12.13], [4.976, 10.285, 14.362], [0.752, 8.948, 16.052], [9.314, 8.809, 12.151], [9.52, 2.628, 15.95], [7.037, 6.864, 14.284], [1.247, 1.651, 12.235], [5.188, 5.089, 13.186], [9.022, 8.81, 10.34]]}, "structure_after_r2SCAN": {"cell_angstrom": [10.5, 10.5, 27.0], "elements": "Si O O Si O O O O O O O O O O Si O O O O Si O Si O Si O O O Si O O Si O Si Si O O O O O Si O O Si Si Si Si Si O O O O O O Si Si O O O Si Si Si Si O O O O O O Si Si O O O O Hf O O Hf Hf O O Hf O O O O O Hf Hf O O Hf Hf O O Hf O O O O O Hf O O O Hf Hf Hf O O Hf O O O Hf O O O O O O O O Hf O Hf Hf Hf Hf O O O O O O O O Hf Hf Hf Hf O O O O Sn Sn O O Ga Ga O O O O", "tags": "10011111001101001000000010101101100110010001010000011001001111001111100122122122222111111222112121112121222112121222112211221121211122121222111111111111111", "positions_angstrom": [[4.791, 5.356, 9.517], [6.033, 1.217, 6.046], [3.886, 8.082, 8.362], [1.707, 5.071, 10.327], [1.872, 3.728, 11.219], [0.466, 9.307, 11.857], [10.135, 0.452, 9.307], [5.521, 4.237, 10.486], [4.447, 2.524, 7.773], [1.002, 2.716, 5.01], [4.961, 7.61, 15.061], [6.621, 2.644, 12.312], [8.086, 0.843, 7.732], [1.113, 8.306, 9.321], [3.244, 1.565, 8.302], [6.092, 9.52, 7.578], [9.117, 5.13, 14.472], [9.304, 9.105, 7.781], [6.905, 5.936, 5.775], [1.547, 9.244, 5.613], [5.449, 5.414, 8.025], [9.769, 4.477, 8.242], [0.288, 3.91, 7.142], [2.596, 6.413, 5.736], [6.679, 0.233, 12.485], [10.462, 9.365, 5.334], [7.809, 1.411, 10.265], [6.982, 0.121, 6.748], [5.333, 0.821, 16.623], [3.154, 5.2, 9.498], [2.14, 1.703, 5.624], [7.618, 4.971, 12.151], [5.205, 8.12, 10.976], [4.805, 9.402, 8.549], [7.857, 9.764, 5.68], [9.119, 3.076, 8.828], [0.421, -0.011, 14.198], [8.753, 5.523, 7.552], [1.642, 5.239, 5.138], [2.388, 2.208, 11.284], [5.622, 3.816, 5.874], [9.032, 7.354, 5.717], [8.516, 5.862, 5.988], [7.656, 1.378, 11.846], [4.952, 2.414, 6.222], [0.072, 1.33, 13.228], [9.152, 8.893, 6.146], [4.192, 6.049, 5.717], [2.104, 0.169, 5.072], [2.278, 7.878, 5.031], [9.487, 4.816, 5.127], [2.608, 1.77, 9.746], [5.245, 6.729, 10.197], [5.515, 5.344, 6.389], [2.284, 7.912, 8.114], [5.43, 9.412, 10.018], [2.138, 6.531, 7.291], [2.01, 1.713, 7.26], [8.858, 1.461, 9.005], [10.078, 9.268, 9.215], [8.308, 5.899, 13.311], [6.185, 4.246, 11.975], [3.814, 0.082, 8.14], [1.738, 9.137, 7.217], [0.333, 5.057, 9.402], [9.12, 1.19, 12.491], [3.76, 8.412, 11.604], [3.81, 1.859, 11.944], [1.659, 9.592, 14.863], [0.465, 4.179, 5.552], [3.65, 2.209, 5.275], [6.385, 8.05, 12.038], [7.3, 9.675, 21.745], [2.052, 2.664, 21.762], [7.614, 7.841, 17.665], [2.053, 9.669, 21.75], [4.496, 6.161, 21.811], [1.745, 8.001, 17.667], [5.925, 2.664, 20.271], [9.74, 2.668, 21.808], [7.3, 2.672, 21.738], [0.68, 9.67, 20.278], [9.742, 6.171, 21.802], [9.06, 7.624, 16.145], [9.317, 6.894, 12.598], [8.132, 1.05, 15.888], [8.717, 6.034, 17.897], [2.167, 4.325, 17.505], [7.354, 4.564, 17.732], [2.052, 6.171, 21.761], [4.496, 2.659, 21.806], [0.682, 2.67, 20.287], [9.867, 5.62, 16.199], [9.026, 3.773, 16.807], [10.065, 4.419, 19.993], [4.759, 9.368, 16.233], [2.089, 7.917, 19.799], [1.066, 9.73, 18.272], [6.915, 9.052, 15.957], [10.398, 2.535, 14.26], [7.337, 7.918, 19.794], [9.283, 9.628, 15.726], [10.063, 7.92, 19.987], [3.186, 2.468, 17.349], [2.092, 4.422, 19.806], [8.595, 7.919, 21.376], [3.344, 0.912, 21.384], [7.11, 0.608, 17.599], [1.067, 4.652, 15.977], [7.338, 4.427, 19.789], [4.92, 2.838, 16.434], [4.495, 9.662, 21.809], [6.214, 6.257, 18.077], [9.742, 9.669, 21.801], [8.592, 0.919, 21.372], [7.335, 0.92, 19.787], [0.053, 0.876, 16.546], [3.564, 8.18, 17.286], [10.064, 0.922, 19.988], [4.809, 0.912, 19.987], [4.701, 2.516, 14.569], [5.994, 9.446, 18.171], [4.814, 4.415, 19.996], [3.344, 7.911, 21.384], [6.376, 2.676, 18.064], [5.223, 5.655, 14.897], [8.592, 4.419, 21.376], [1.702, 1.044, 17.59], [5.926, 9.665, 20.276], [0.878, 2.792, 18.185], [3.863, 4.767, 16.339], [8.62, 9.667, 17.753], [2.088, 0.924, 19.799], [4.812, 7.913, 19.993], [2.348, 8.586, 13.851], [7.302, 6.17, 21.755], [8.544, 9.205, 13.788], [0.683, 6.17, 20.284], [5.931, 6.165, 20.281], [3.347, 4.412, 21.389], [6.573, 8.652, 13.873], [1.642, 6.245, 11.429], [1.058, 6.147, 18.05], [2.682, -0.081, 15.867], [6.366, 4.371, 15.964], [5.079, 1.205, 13.225], [1.909, 8.079, 11.956], [4.982, 9.989, 14.226], [0.774, 8.663, 15.9], [9.283, 8.608, 12.072], [9.563, 2.302, 15.846], [7.05, 6.582, 14.173], [1.254, 1.446, 12.154], [5.162, 4.836, 13.09], [8.985, 8.747, 10.282]]}, "run_times": ["melt and quench of 2 cells with the learned potential PET-MAD, 64 runs (155 atoms): 1,915 to 4,981 s each on 4 vCPUs (AMD EPYC, Intel Xeon).", "r²SCAN relaxation, 128 runs (155 atoms): 108 to 999 s each on 16 vCPUs (AMD EPYC, Intel Xeon).", "HSE06 single point, 4 runs (155 atoms): 549 to 798 s each on 16 vCPUs (AMD EPYC, Intel Xeon)."]}